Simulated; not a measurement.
{"formula": "BaSn2P2", "space_group": "P4_2mc", "property": "effective masses", "method": {"name": "r²SCAN+rVV10 without spin–orbit coupling or phonons, as the bare bands' conductivity masses, averaged over each edge's carriers at 300 K", "program": "The DFT code and BoltzTraP2 26.3.1", "known_error": "In our tests against HSE06 with spin–orbit coupling, r²SCAN's mean masses were 8% off for the electrons of 12 semiconductors and 13% off for the holes of nine, which were mostly too light."}, "notes": ["A carrier's mass is the harmonic mean over directions.", "The distance to the next band is the least at one k-point, among the states within 0.1 eV of the edge.", "Spin–orbit coupling on its heavy atoms can change the masses markedly.", "Coordinates of k are in the reciprocal axes of the conventional cell."], "caution": "The crystal's structure or ground state is in some doubt; see the notes after the results.", "structure": {"cell": {"a": 8.089, "c": 9.082}, "sites": [["Ba", "2a", 0, 0, 0], ["Ba", "2c", 0, 0.5, 0.0325], ["Sn", "4e", 0.1719, 0.5, 0.6298], ["Sn", "4e", 0.3236, 0.5, 0.3587], ["P", "8f", 0.2265, 0.2303, 0.759]], "relaxed_in": "r²SCAN+rVV10", "starting_structure": "a guess, made by putting other elements into another crystal's structure, and relaxing or resizing it with learned potentials"}, "values": {"electron_mass_mₑ": 0.42, "electron_masses_by_direction_mₑ": {"in the ab plane": 0.31, "along c": 1.3}, "electron_density_of_states_mass_mₑ": 1.5, "effective_density_of_conduction_states_at_300_K_per_cm3": 4.6e+19, "conduction_bottom_at": "near k = (0.33, 0, 0)", "distance_to_the_next_conduction_band_eV": 0.21, "hole_mass_mₑ": 0.71, "hole_masses_by_direction_mₑ": {"in the ab plane": 0.52, "along c": 2.6}, "hole_density_of_states_mass_mₑ": 2.4, "effective_density_of_valence_states_at_300_K_per_cm3": 9.1e+19, "valence_top_at": "near k = (0.5, 0.2, 0.5)", "distance_to_the_next_valence_band_eV": 0.13}, "ground_state": {"method": "r²SCAN+rVV10", "program": "dft", "energy_above_hull_meV_per_atom": 55, "magnetic_order": "none"}, "notes_on_the_results": {"notes": ["The remaining notes are on the crystal's structure and ground state.", "Another structure of this formula, one from Alexandria in space group R-3m, lies 49 meV per atom below the crystal.", "At its size, the gap in r²SCAN+rVV10 is typically 20 to 40% too narrow, by our tests, and can be under half the real one."]}, "run_times": {"this_property": ["r²SCAN+rVV10 single point with band energies, 6 runs (20 atoms, 3×3×3 k-mesh): from 9 s (bands at 18 k-points) to 86 s (bands at 320 k-points) on 16 vCPUs (AMD EPYC), summing to 4.5 min.", "r²SCAN+rVV10 single point with band energies (20 atoms, 3×3×3 k-mesh, bands at 2 k-points): 12 s on 4 vCPUs (AMD EPYC).", "BoltzTraP2, band interpolation and Boltzmann transport (20 atoms, 7 bands, 602 irreducible k-points): 14 s on 4 vCPUs (AMD EPYC).", "Together these used 74 vCPU-minutes."]}}